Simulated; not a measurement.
{"formula": "Ba2Pt(OH)8", "space_group": "Pbca", "property": "effective masses", "method": {"name": "r²SCAN without spin–orbit coupling or phonons, as the bare bands' conductivity masses, averaged over each edge's carriers at 300 K", "program": "The DFT code and BoltzTraP2 26.3.1"}, "notes": ["A carrier's mass is the harmonic mean over directions.", "The distance to the next band is the least at one k-point, among the states within 0.1 eV of the edge.", "A density-of-states mass gives the effective density of states at 300 K, and can lie under the conductivity mass where a band isn't parabolic.", "Spin–orbit coupling on its heavy atoms can change the masses markedly.", "The remaining notes are on the crystal's structure and ground state.", "In our tests on compounds of Rh, Ir, Pd, Pt or Au with oxygen or a halogen, the gap in r²SCAN was typically 30 to 50% narrower than HSE06's, which may itself be too wide."], "caution": "Some of these results are doubtful; see the notes after them.", "values": {"electron_mass_mₑ": 1.6, "electron_masses_by_direction_mₑ": {"along c": 1.3, "along b": 1.5, "along a": 2.1}, "electron_density_of_states_mass_mₑ": 1.6, "effective_density_of_conduction_states_at_300_K_per_cm3": 5.1e+19, "conduction_bottom_at": "Γ", "distance_to_the_next_conduction_band_eV": 0.0, "hole_mass_mₑ": 6.5, "hole_masses_by_direction_mₑ": {"along a": 4.3, "along b": 6.4, "along c": 14}, "hole_density_of_states_mass_mₑ": 5.5, "effective_density_of_valence_states_at_300_K_per_cm3": 3.2e+20, "valence_top_at": "Γ", "distance_to_the_next_valence_band_eV": 0.0}, "structure": {"cell": {"a": 8.633, "b": 8.711, "c": 10.338}, "sites": [["Ba", "8c", 0.2143, 0.2211, 0.2744], ["Pt", "4a", 0, 0, 0], ["O", "8c", 0.0013, 0.7177, 0.4314], ["O", "8c", 0.067, 0.5735, 0.1306], ["O", "8c", 0.0725, 0.5741, 0.674], ["O", "8c", 0.2181, 0.0246, 0.9343], ["H", "8c", 0.0097, 0.5176, 0.7382], ["H", "8c", 0.029, 0.7172, 0.0058], ["H", "8c", 0.0308, 0.0198, 0.5905], ["H", "8c", 0.2162, 0.5421, 0.0105]], "relaxed_in": "r²SCAN", "starting_structure": "a calculated one from the Materials Project"}, "ground_state": {"method": "r²SCAN", "program": "dft", "energy_above_hull_meV_per_atom": 0, "magnetic_order": "none"}, "notes_on_the_results": {"on_the_method": {"known_error": "We have no test on bands as narrow as its holes', whose masses depend strongly on the functional, and whose real carriers often hop as small polarons."}}, "run_times": {"this_property": ["r²SCAN single point with band energies, 5 runs (76 atoms, 3×3×3 k-mesh): from 44 s (bands at 20 k-points) to 3.7 min (bands at 320 k-points) on 16 vCPUs (Intel Xeon), summing to 11 min.", "BoltzTraP2, band interpolation and Boltzmann transport (76 atoms, 14 bands, 298 irreducible k-points): 3 s on 4 vCPUs (AMD EPYC).", "Together these used 3.0 vCPU-hours."]}}